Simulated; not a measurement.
{"material": "amorphous Al₇₂Sr₂₈ oxide", "nominal_atomic_percent": {"Al": 30.51, "O": 57.63, "Sr": 11.86}, "how_its_cells_were_made": "The learned potential PET-MAD-S 1.6 cooled 6 melts of about 98 atoms (starting temperature 3400 to 4000 K) at 74 to 89 K/ps, with its pressure corrected to DFT's, to 45% of their starting temperature, and then to 300 K in a few ps. VASP, in r²SCAN+rVV10 without spin, then relaxed each glass's atoms and volume at 0 K. Springs kept the hot anions from pairing. So fast a quench leaves more disorder than a real glass has, and the composition may really crystallise or unmix.", "cell": "Number 4 of 6. One cell's values scatter about the glass's.", "atoms_in_the_cell": {"Al": 30, "O": 57, "Sr": 12}, "structure": {"method": "A learned potential's quench, last relaxed in r²SCAN+rVV10 by our DFT code.", "cubic_cell_side_angstrom": 11.092, "positions_angstrom": {"Al": [[2.48, 3.43, 9.5], [10.38, 1.57, 4.33], [8.84, 3.8, 2.95], [0.62, 10.14, 4.82], [10.02, 5.97, 7.51], [4.94, 7.21, 6.82], [8.02, 9.98, 8.78], [7.24, 8.09, 1.77], [7.8, 5.3, 1.21], [9.27, 8.74, 6.06], [3.47, 0.32, 9.74], [6.28, 9.66, 5.37], [3.74, 2.23, 7.25], [8.97, 3.48, 6.02], [5.66, 3.58, 10.32], [2.13, 10.7, 7.05], [8.72, 10.09, 3.43], [2.03, 1.1, 3.29], [2.93, 8.33, 9.16], [6.01, 1.02, 9.39], [1.94, 6.23, 2.76], [8.4, 1.54, 1.87], [10.04, 0.47, 7.26], [4.61, 7.78, 3.69], [5.64, 9.08, 10.39], [3.95, 10.86, 5.02], [6.08, 4.09, 7.18], [10.02, 0.17, 10.42], [0.76, 6.07, 9.23], [1.66, 0.84, 0.39]], "O": [[0.37, 10.78, 0.19], [9.2, 9.79, 10.04], [4.45, 1.5, 8.68], [8.82, 8.67, 2.41], [6.44, 4.85, 0.18], [6.87, 8.7, 9.2], [4.9, 9.46, 4.15], [7.36, 2.84, 2.55], [2.59, 4.91, 1.89], [9.56, 4.28, 7.43], [0.99, 1.91, 4.48], [9.25, 4.28, 1.11], [4.0, 4.07, 10.15], [3.19, 7.5, 2.72], [1.66, 1.84, 1.77], [2.65, 10.13, 8.67], [0.58, 7.0, 1.86], [9.07, 1.29, 0.29], [10.0, 6.32, 9.27], [5.64, 0.14, 5.68], [2.19, 1.73, 10.05], [3.11, 10.93, 0.37], [6.61, 3.62, 8.79], [1.49, 10.5, 3.32], [10.26, 1.06, 8.88], [6.09, 7.3, 2.88], [9.59, 1.77, 6.02], [10.84, 8.61, 5.22], [3.15, 0.86, 6.38], [1.19, 4.56, 9.99], [5.14, 10.7, 10.01], [6.07, 1.97, 10.88], [8.06, 5.44, 2.98], [7.99, 9.3, 4.88], [1.22, 5.79, 4.29], [6.23, 9.22, 0.92], [4.42, 6.82, 5.16], [10.11, 10.91, 4.18], [0.46, 10.94, 6.55], [9.73, 4.08, 4.55], [0.68, 5.99, 7.42], [7.92, 6.95, 0.58], [9.04, 7.03, 6.5], [7.66, 0.17, 2.72], [9.78, 2.2, 2.82], [9.09, 9.99, 7.29], [6.18, 8.37, 6.49], [3.51, 7.57, 7.73], [7.47, 0.55, 8.66], [4.16, 8.13, 10.4], [1.48, 7.57, 9.81], [7.28, 3.81, 5.89], [3.77, 0.94, 3.66], [2.43, 3.26, 7.76], [4.81, 3.23, 6.37], [2.48, 9.73, 5.6], [5.9, 5.82, 7.32]], "Sr": [[7.38, 6.4, 9.24], [10.13, 7.97, 0.13], [0.61, 3.9, 1.22], [7.01, 6.24, 4.99], [5.94, 2.19, 4.48], [1.94, 9.06, 1.38], [4.22, 5.99, 0.67], [10.14, 6.72, 3.67], [1.98, 7.37, 5.87], [5.29, 0.26, 1.57], [1.12, 3.94, 5.84], [8.9, 2.97, 9.65]]}}, "density": {"method": "The volume that VASP's r²SCAN+rVV10 gave after the learned potential's quench.", "known_error": "It was 4% from the measured density (root mean square) in 45 oxide glasses and dense films.", "g_per_cm3": 3.37}, "thermal_conductivity": {"method": "Calculated by the harmonic theory of Allen and Feldman, in r²SCAN+rVV10 without spin, by our plane-wave PAW DFT code. That relaxed the cell's atoms again at its volume, to 0.003 eV/Å, and found its force constants by perturbation theory, at 500 eV and Γ. They were interpolated to 4×4×4 wavevectors, with the long-ranged forces of the Born charges. A mode's diffusivity sums its couplings to the others by the heat flux, and we gave that sum's delta function a Gaussian's standard deviation of 1.3 meV, which is four spacings of the lower half of the modes. The modes have Bose–Einstein statistics, and the structure is frozen at every temperature. Anharmonicity, the long free paths of sound waves, any electrons' heat and a film's interfaces are left out.", "known_error": "It usually reads low, and it failed its check on films. For about 55 bulk oxide glasses at room temperature, it gave a median 0.8 of the measured value, and 0.65 to 1.1 for eight in ten. About a quarter of those were measured as diffusivities, which we multiplied by our own heat capacities. For 19 oxide and nitride films the median was 0.8 too, but that range was 0.5 to 1.6, and it predicted the changes between one laboratory's films no better than assuming none. In–Zn and In–Ga–Zn oxides read 0.45 to 0.75, and no oxide of Hf or Zr could be checked. Other temperatures are nearly unchecked, and the cold values can be much lower still, as Si₃N₄'s was at 100 K.", "at_300_k_w_per_m_k": 0.889, "along_x_y_and_z_at_300_k_w_per_m_k": [0.904, 0.899, 0.864], "by_temperature_w_per_m_k": {"100 K": 0.43, "150 K": 0.608, "200 K": 0.733, "250 K": 0.823, "300 K": 0.889, "400 K": 0.974, "500 K": 1.02, "600 K": 1.05}}, "dielectric_response": {"method": "Perturbation theory in r²SCAN+rVV10 by our DFT code, on a shifted 2×2×2 mesh, with the ions' part from the harmonic modes at Γ. One soft mode can dominate that part in a cell.", "known_error": "These weren't themselves checked against measurements. In 356 oxide cells both constants were a median 2% above those of a method in VASP, whose static constant erred by about 25% against measured oxides. That one was 1.6 to 1.8 times too high for five of nine films with much La or Zr, and only 0.4 to 0.6 of the four highest measured constants, those of Nb₂O₅, SrTa₂O₆, LaLuO₃ and a bismuth borate.", "electronic_dielectric_constant": 2.74, "static_dielectric_constant": 8.41, "mean_born_charges_e": {"Al": 2.54, "O": -1.84, "Sr": 2.41}}, "run_times": ["r²SCAN+rVV10 relaxation, perturbation theory with a field and Allen–Feldman sums in our DFT code (99 atoms): 444 s on 16 vCPUs (AMD EPYC)."]}